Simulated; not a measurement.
{"material": "amorphous Zn₇₀In₃₀ oxide", "family": "amorphous oxide semiconductors", "design": {"base": "Zn", "second": "In", "second_percent": 30, "third": null, "third_percent": 0, "fourth": null, "fourth_percent": 0}, "nominal_atomic_percent": {"In": 13.95, "O": 53.49, "Zn": 32.56}, "method": "One cell of this glass, which learned potentials quenched from the melt and DFT then relaxed. One cell's values scatter about the glass's. Springs kept the hot anions from pairing. So fast a quench leaves more disorder than a real glass has, and the composition may really crystallise or unmix. VASP then calculated the cells in r²SCAN+rVV10 at one k-point, without spin. A cell counts as relaxed if no force is over 0.15 eV/Å. A learned potential proposes how the ions follow a strain or a field, and directions in which it slides are pinned. That can leave one cell's modulus a fifth too high. The moduli are Voigt's averages, an upper bound. Neighbours are counted within 1.32 times the cation's usual distance to its three nearest anions, and their means are over the cations. The mean bond length averages each kind of bond's median. The formation energy is from the elements' crystals and molecules, whose runs had their own cutoff and k-meshes, with no correction. The electrons' responses are plain r²SCAN's. ε∞ is from our DFT code, by perturbation theory on a 3×3×3 mesh, with the cells as VASP had relaxed them. The ions' part of κ is VASP's, with Born charges from a finite field at one k-point. The spectrum is VASP's, of independent electrons on a 3×3×3 mesh, with the empty bands raised by HSE06's shift. Tauc's line is fitted where α is 30,000 to 200,000 per cm, and no gap is given where it ends well below the cells' lowest transitions. The index is at 633 nm, from our DFT code's ε∞, with that spectrum's dispersion.", "check_against_measurements": {"summary": "Against measurements on dense films and bulk glasses of oxides and oxynitrides, this method's mean error, and its root-mean-square error in a change, were: density 1% low and 5% (45 cases); Young's modulus 18% low and 21% (29 cases); index 1% high and 3% (34 cases); dielectric constant κ 3% low and 37% (76 cases); Tauc gap 13% low and 23% (31 cases, and 1 with no value). Over amorphous materials of all sorts, they were 1% high and 2% for 50 bond lengths, and 1% high and 13% for 53 coordination numbers. No formation energy or thermal conductivity was compared. Those cases had ε∞ from VASP's finite field at one k-point, so the index and κ with our DFT code's ε∞ haven't been compared with measurements.", "properties": {"density": {"bar": "met", "least_change_taken_as_resolved": "12%"}, "Young's modulus": {"bar": "missed, with an error in a change of 21% (23% among films), against a bar of 11% and 64% for predicting no change", "least_change_taken_as_resolved": "26%"}, "refractive index": {"bar": "missed, with an error in a change of 4.1% among films, against a bar of 3.5% and 19% for predicting no change", "least_change_taken_as_resolved": "7%"}, "dielectric constant κ": {"bar": "missed, with an error in a change of 37% (45% among films), against a bar of 15% and 90% for predicting no change", "least_change_taken_as_resolved": "57%"}, "mean bond length": {"bar": "missed, with an error in a change of 2.7% among films, against a bar of 2% and 22% for predicting no change", "least_change_taken_as_resolved": "4%"}, "mean coordination number": {"bar": "missed, with an error in a change of 13% (15% among films), against a bar of 10% and 69% for predicting no change", "least_change_taken_as_resolved": "17%"}}}, "atoms_in_the_cell": {"In": 14, "O": 54, "Zn": 33}, "density_g_per_cm3": 6.158, "youngs_modulus_gpa": 88.34, "mean_coordination": 4.617, "mean_bond_length_angstrom": 2.05, "formation_energy_ev_per_atom": -1.613, "static_dielectric_constant": 14.72, "refractive_index": 2.21, "bulk_modulus_gpa": 101.484, "shear_modulus_gpa": 32.6, "electronic_dielectric_constant": 4.506, "hse06_gap_between_levels_at_gamma_ev": 2.064, "failures": [], "structure_from_the_learned_potential": {"cubic_cell_side_angstrom": 10.787, "positions_angstrom": {"In": [[9.439, 1.308, 4.819], [9.466, 10.228, 2.184], [8.986, 8.757, 5.217], [1.305, 9.314, 3.896], [8.527, 0.155, 7.747], [0.151, 6.07, 7.295], [1.624, 1.723, 3.418], [3.543, 0.285, 6.198], [9.246, 6.876, 2.481], [6.548, 5.844, 4.955], [1.626, 3.064, 6.462], [8.315, 5.812, 10.402], [0.077, 8.572, 10.017], [9.62, 3.678, 1.848]], "O": [[10.252, 7.974, 6.701], [1.738, 5.771, 5.88], [2.265, 9.367, 5.731], [4.38, 9.686, 7.914], [6.464, 10.703, 10.052], [3.54, 2.287, 2.198], [10.581, 5.333, 3.217], [10.061, 7.019, 0.452], [7.482, 9.11, 6.852], [0.086, 0.31, 3.573], [9.047, 6.049, 8.388], [8.444, 5.217, 5.76], [2.486, 7.66, 3.423], [9.986, 10.596, 6.281], [8.627, 2.915, 3.567], [6.04, 4.238, 6.581], [5.724, 1.661, 4.012], [1.468, 9.594, 8.788], [2.638, 10.582, 2.812], [4.96, 9.847, 5.094], [2.12, 4.869, 0.046], [8.566, 1.806, 8.986], [3.487, 0.343, 10.478], [0.227, 2.798, 4.889], [3.06, 4.085, 7.637], [8.128, 8.748, 1.515], [0.393, 10.099, 0.732], [3.002, 2.14, 4.961], [4.927, 5.762, 0.487], [3.327, 8.399, 0.247], [5.258, 9.758, 2.007], [7.77, 7.411, 4.084], [10.259, 8.474, 3.446], [5.032, 1.566, 7.156], [4.972, 6.939, 6.052], [0.073, 3.973, 7.561], [8.107, 5.265, 1.652], [7.711, 1.284, 6.087], [1.054, 6.875, 9.094], [1.913, 1.092, 7.21], [6.341, 2.489, 0.973], [3.89, 6.774, 8.658], [3.059, 4.837, 3.128], [5.796, 4.41, 3.606], [9.129, 9.441, 9.198], [5.206, 7.296, 3.246], [9.135, 1.286, 1.135], [4.361, 2.998, 9.777], [0.744, 2.719, 1.808], [9.815, 4.176, 10.555], [1.049, 2.148, 9.725], [6.755, 4.766, 9.269], [7.117, 7.528, 9.674], [8.187, 10.347, 3.939]], "Zn": [[2.106, 0.664, 9.049], [4.501, 0.451, 3.037], [4.174, 3.297, 3.896], [2.308, 10.132, 0.918], [10.097, 2.982, 8.994], [4.917, 9.777, 0.103], [3.405, 5.912, 6.929], [1.614, 5.896, 3.924], [6.249, 2.508, 5.811], [5.739, 4.063, 0.001], [3.947, 8.033, 4.757], [7.767, 4.761, 7.527], [4.885, 3.433, 7.943], [3.188, 6.421, 10.509], [6.603, 0.052, 4.88], [2.338, 3.866, 1.639], [7.649, 9.173, 10.505], [4.782, 5.6, 2.395], [0.386, 5.579, 10.417], [5.363, 0.456, 8.613], [3.045, 8.508, 8.745], [6.668, 8.59, 2.841], [5.62, 6.436, 9.357], [2.461, 3.528, 9.442], [5.593, 8.675, 6.791], [0.153, 1.355, 0.421], [8.476, 7.866, 8.056], [6.831, 2.886, 2.83], [9.721, 4.315, 4.714], [4.42, 1.846, 0.552], [3.876, 8.19, 2.119], [7.655, 1.515, 10.672], [0.736, 9.609, 6.956]]}}, "structure_relaxed_by_dft": {"cubic_cell_side_angstrom": 10.767, "positions_angstrom": {"In": [[9.444, 1.312, 4.826], [9.452, 10.22, 2.193], [8.983, 8.743, 5.209], [1.314, 9.301, 3.892], [8.474, 0.154, 7.746], [0.148, 6.062, 7.286], [1.638, 1.726, 3.398], [3.552, 0.304, 6.183], [9.232, 6.872, 2.477], [6.532, 5.845, 4.934], [1.632, 3.075, 6.447], [8.286, 5.798, 10.395], [0.085, 8.546, 10.011], [9.597, 3.677, 1.859]], "O": [[10.244, 7.954, 6.685], [1.725, 5.751, 5.869], [2.282, 9.35, 5.728], [4.382, 9.724, 7.893], [6.455, 10.688, 10.004], [3.509, 2.294, 2.19], [10.554, 5.324, 3.201], [10.049, 6.996, 0.46], [7.475, 9.103, 6.835], [0.104, 0.314, 3.58], [9.041, 6.047, 8.396], [8.445, 5.247, 5.757], [2.473, 7.645, 3.404], [9.963, 10.583, 6.287], [8.622, 2.908, 3.579], [6.031, 4.269, 6.537], [5.719, 1.644, 4.004], [1.451, 9.574, 8.776], [2.646, 10.557, 2.802], [4.942, 9.852, 5.028], [2.11, 4.833, 0.024], [8.545, 1.8, 8.972], [3.516, 0.322, 10.432], [0.24, 2.805, 4.883], [3.054, 4.096, 7.634], [8.123, 8.734, 1.521], [0.393, 10.082, 0.739], [3.003, 2.131, 4.953], [4.872, 5.734, 0.454], [3.303, 8.378, 0.233], [5.249, 9.701, 1.98], [7.762, 7.405, 4.081], [10.25, 8.461, 3.442], [5.041, 1.583, 7.114], [4.973, 6.948, 6.041], [0.066, 3.97, 7.544], [8.073, 5.264, 1.662], [7.716, 1.304, 6.085], [1.067, 6.848, 9.09], [1.939, 1.117, 7.21], [6.321, 2.482, 0.978], [3.882, 6.793, 8.618], [3.056, 4.824, 3.14], [5.799, 4.391, 3.594], [9.124, 9.421, 9.176], [5.196, 7.248, 3.245], [9.105, 1.293, 1.156], [4.384, 2.894, 9.719], [0.727, 2.725, 1.814], [9.764, 4.149, 10.545], [1.042, 2.142, 9.717], [6.735, 4.76, 9.246], [7.097, 7.521, 9.675], [8.192, 10.342, 3.945]], "Zn": [[2.071, 0.65, 9.045], [4.518, 0.355, 3.11], [4.187, 3.268, 3.878], [2.321, 10.111, 0.914], [10.075, 2.968, 8.973], [4.938, 9.706, 0.072], [3.404, 5.916, 6.899], [1.603, 5.883, 3.91], [6.263, 2.527, 5.791], [5.701, 4.034, 10.742], [3.93, 8.024, 4.745], [7.753, 4.774, 7.512], [4.88, 3.449, 7.891], [3.111, 6.416, 10.424], [6.617, 0.055, 4.908], [2.326, 3.876, 1.636], [7.655, 9.172, 10.489], [4.777, 5.557, 2.368], [0.368, 5.535, 10.39], [5.199, 0.588, 8.707], [3.057, 8.534, 8.695], [6.646, 8.542, 2.823], [5.592, 6.437, 9.352], [2.478, 3.485, 9.425], [5.584, 8.68, 6.796], [0.145, 1.36, 0.434], [8.453, 7.85, 8.046], [6.832, 2.853, 2.832], [9.712, 4.316, 4.729], [4.424, 1.807, 0.595], [3.871, 8.12, 2.091], [7.634, 1.504, 10.657], [0.733, 9.598, 6.946]]}}, "run_times": ["r²SCAN response to a field in our DFT code, 4 runs (99 to 101 atoms): 27 to 44 s each on one H100."]}